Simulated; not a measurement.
{"material": "CaHfO₃/LaScO₃ on CaHfO₃(001)", "family": "junctions of perovskite oxides", "design": {"substrate": "CaHfO3", "face": "001", "first": "CaHfO3", "second": "LaScO3"}, "junction": "CaHfO₃/LaScO₃ on CaHfO₃(001)", "structure": "perovskite", "substrate": "CaHfO₃", "face": "(001)", "method": {"program": "dft", "version": "0.2.0 for most permittivities and relaxations of superlattices", "settings": "PAW at 520 eV. Each layer is relaxed in r²SCAN as a strained bulk crystal. Its band edges are those of a dielectric-dependent hybrid, which is PBE0 with its share of exact exchange set once to the inverse of the layer's electronic permittivity in r²SCAN. r²SCAN adds the shifts from a finer k-mesh and from spin–orbit coupling. The potentials at the atoms of an r²SCAN superlattice line up the two layers, whose middles are held while the interfaces relax, and the barriers are the mean of its two interfaces'."}, "check_against_measurements": {"summary": "The barrier for holes was compared with five measured junctions (Schafranek et al., 2011; Treske et al., 2015; Baniecki et al., 2017; Kim et al., 2019; Hoffmann et al., 2026), which are too few for a verdict. Two of the five are photoemission values that their authors think 0.3 and 0.4 eV too small, and two more junctions were left out since laboratories disagree. Its mean error was 0.58 eV in a value, more than the measured values' mean size of 0.34 eV, and 0.43 eV in a change between two junctions, which beats predicting no change (0.73 eV) only through one of the five. Two barriers calculated as 1.1 eV were measured as 0.16 and 0.30 eV, and one calculated as −0.54 eV as 0.15 eV. HSE06, which hadn't been chosen beforehand, did better on the same five, with 0.37 eV in a value and 0.16 eV in a change. The barrier for electrons did worse than predicting no change, with a mean error of 1.2 eV on six junctions, whose values were derived from valence offsets and gaps, or from tunnelling fits that their authors call underestimates (Kim et al., 2017 and 2019; Cho et al., 2021). Alloys and the gaps are unchecked.", "properties": {"barrier for holes": {"bar": "missed, with too few cases, an error in a change of 0.43 eV, against a bar of 0.35 and 0.73 for predicting no change, and an error in a value of 0.58 eV, against a bar of 0.17", "least_change_taken_as_resolved": "0.75 eV"}}, "failed": {"barrier for electrons": "an error in a change of 0.83 eV, against a bar of 0.13 and 0.27 for predicting no change"}}, "warnings": "An alloy is one small ordered cell, the interfaces are undoped, and the atoms don't vibrate. Whether a layer could be grown, or would relax its strain, separate or take another structure, is untested. Each bulk layer keeps a centre of inversion, so a ferroelectric is calculated unpolarised. The superlattice's free planes can polarise. In five junctions with a titanate, barring their moves in the plane changed the r²SCAN line-up by up to 0.05 eV. Relaxed in the DFT code's r²SCAN, eleven alloys' lattice constants lay from 0.1% below to 0.8% above the interpolated ones, so an alloy's strains can be out by that much. Two B cations in equal amounts are in rock-salt order, whose gap may be far from a random alloy's. The layers share an AO plane at one interface and a BO₂ plane at the other, and the barriers are the mean of the two. Those planes leave no charge even where the cations' valences differ, so any electron gas is left out.", "definitions": "The barrier for electrons is the second layer's conduction edge less the first's, and that for holes is the first's valence edge less the second's. Of the four methods, the last is the result, and the only one that the check against measurements speaks of. The substrate only sets the lattice in the plane. Strain is positive under tension, against a lattice that in an alloy is interpolated linearly between calculated ones.", "barriers_from_the_first_layer_into_the_second_eV": {"r²SCAN": {"electrons": -0.124, "holes": -0.342}, "HSE06": {"electrons": 0.121, "holes": -0.366}, "dielectric-dependent hybrid": {"electrons": -0.023, "holes": -0.54}, "that hybrid with spin–orbit coupling": {"electrons": 0.013, "holes": -0.51}}, "calculated_alignment": "between straddling and staggered, as one barrier is under 0.1 eV", "layers": [{"material": "CaHfO₃", "is_an_ordered_model_of_an_alloy": false, "strains_along_the_cell_vectors_in_the_plane_percent": [0.0, 0.0], "principal_strains_in_the_plane_percent": [0.0, 0.0], "strain_along_the_growth_percent": -0.04, "mean_bonds_A": {"Hf–O": 2.082}, "mean_B_O_B_angles_degrees": {"in the plane": 147.2, "across the plane": 145.7}, "electronic_permittivity_r2scan": 4.09, "share_of_exact_exchange": 0.245, "orbitals_of_the_edges_r2scan": {"valence": {"O 2p": 0.982, "Hf 5p": 0.007, "Hf 4f": 0.009}, "conduction": {"O 2p": 0.034, "Hf 5d": 0.966}}, "gap_eV": {"r²SCAN": 4.946, "HSE06": 6.06, "dielectric-dependent hybrid": 6.765, "that hybrid with spin–orbit coupling": 6.698}, "structure_before_relaxing_A": {"symbols": ["O", "O", "O", "O", "O", "O", "O", "O", "O", "O", "O", "O", "Hf", "Hf", "Hf", "Hf", "Ca", "Ca", "Ca", "Ca"], "cell": [[5.641, 0.0, 0.0], [0.0, 5.641, 0.0], [0.0, 0.0, 7.977]], "positions": [[1.269225, 1.551275, -0.199439], [4.089725, 1.269225, 0.199439], [1.551275, 4.371775, -0.199439], [4.371775, 4.089725, 0.199439], [0.28203, 0.0, 1.99425], [2.53847, 2.8205, 1.99425], [1.269225, 1.551275, 4.187939], [4.089725, 1.269225, 3.789061], [1.551275, 4.371775, 4.187939], [4.371775, 4.089725, 3.789061], [-0.28203, 0.0, 5.98275], [3.10253, 2.8205, 5.98275], [0.0, 0.0, 0.0], [2.8205, 2.8205, 0.0], [0.0, 0.0, 3.9885], [2.8205, 2.8205, 3.9885], [2.8205, 0.0, 1.99425], [0.0, 2.8205, 1.99425], [2.8205, 0.0, 5.98275], [0.0, 2.8205, 5.98275]]}, "structure_after_relaxing_A": {"symbols": ["O", "O", "O", "O", "O", "O", "O", "O", "O", "O", "O", "O", "Hf", "Hf", "Hf", "Hf", "Ca", "Ca", "Ca", "Ca"], "cell": [[5.641, 0.0, 0.0], [0.0, 5.641, 0.0], [0.0, 0.0, 7.97383]], "positions": [[1.128593, 1.690148, 7.54097], [3.949093, 1.130352, 0.43286], [1.691907, 4.510648, 7.54097], [4.512407, 3.950852, 0.43286], [0.578822, 0.209228, 1.993457], [2.241678, 3.029728, 1.993457], [1.128593, 1.690148, 4.419775], [3.949093, 1.130352, 3.554055], [1.691907, 4.510648, 4.419775], [4.512407, 3.950852, 3.554055], [5.062178, -0.209228, 5.980372], [3.399322, 2.611272, 5.980372], [0.0, 0.0, -0.0], [2.8205, 2.8205, -0.0], [0.0, 0.0, 3.986915], [2.8205, 2.8205, 3.986915], [2.877977, -0.253502, 1.993457], [-0.057477, 2.566998, 1.993457], [2.763023, 0.253502, 5.980372], [0.057477, 3.074002, 5.980372]]}}, {"material": "LaScO₃", "is_an_ordered_model_of_an_alloy": false, "strains_along_the_cell_vectors_in_the_plane_percent": [-1.6, -1.6], "principal_strains_in_the_plane_percent": [-1.6, -1.6], "strain_along_the_growth_percent": 1.26, "mean_bonds_A": {"Sc–O": 2.09}, "mean_B_O_B_angles_degrees": {"in the plane": 148.6, "across the plane": 149.7}, "electronic_permittivity_r2scan": 4.65, "share_of_exact_exchange": 0.215, "orbitals_of_the_edges_r2scan": {"valence": {"O 2p": 0.959, "La 5p": 0.011, "La 5d": 0.019, "La 4f": 0.006}, "conduction": {"O 2p": 0.025, "Sc 3d": 0.631, "La 5d": 0.108, "La 4f": 0.235}}, "gap_eV": {"r²SCAN": 4.48, "HSE06": 5.815, "dielectric-dependent hybrid": 6.201, "that hybrid with spin–orbit coupling": 6.201}, "structure_before_relaxing_A": {"symbols": ["O", "O", "O", "O", "O", "O", "O", "O", "O", "O", "O", "O", "Sc", "Sc", "Sc", "Sc", "La", "La", "La", "La"], "cell": [[5.641, 0.0, 0.0], [0.0, 5.641, 0.0], [0.0, 0.0, 8.186074]], "positions": [[1.269225, 1.551275, -0.204669], [4.089725, 1.269225, 0.204669], [1.551275, 4.371775, -0.204669], [4.371775, 4.089725, 0.204669], [0.282026, 0.0, 2.046519], [2.538474, 2.8205, 2.046519], [1.269225, 1.551275, 4.297706], [4.089725, 1.269225, 3.888368], [1.551275, 4.371775, 4.297706], [4.371775, 4.089725, 3.888368], [-0.282026, 0.0, 6.139556], [3.102526, 2.8205, 6.139556], [0.0, 0.0, 0.0], [2.8205, 2.8205, 0.0], [0.0, 0.0, 4.093037], [2.8205, 2.8205, 4.093037], [2.8205, 0.0, 2.046519], [0.0, 2.8205, 2.046519], [2.8205, 0.0, 6.139556], [0.0, 2.8205, 6.139556]]}, "structure_after_relaxing_A": {"symbols": ["O", "O", "O", "O", "O", "O", "O", "O", "O", "O", "O", "O", "Sc", "Sc", "Sc", "Sc", "La", "La", "La", "La"], "cell": [[5.641, 0.0, 0.0], [0.0, 5.641, 0.0], [0.0, 0.0, 8.209336]], "positions": [[1.154435, 1.669953, 7.783472], [3.974935, 1.150547, 0.425864], [1.666065, 4.490453, 7.783472], [4.486565, 3.971047, 0.425864], [0.533924, 0.15113, 2.052334], [2.286576, 2.97163, 2.052334], [1.154435, 1.669953, 4.530532], [3.974935, 1.150547, 3.678804], [1.666065, 4.490453, 4.530532], [4.486565, 3.971047, 3.678804], [5.107076, -0.15113, 6.157002], [3.354424, 2.66937, 6.157002], [0.0, -0.0, 0.0], [2.8205, 2.8205, 0.0], [0.0, -0.0, 4.104668], [2.8205, 2.8205, 4.104668], [2.880432, -0.216378, 2.052334], [-0.059932, 2.604122, 2.052334], [2.760568, 0.216378, 6.157002], [0.059932, 3.036878, 6.157002]]}}], "superlattice": {"thicknesses_A": {"CaHfO₃": 21.9, "LaScO₃": 26.7}, "atoms_held": [1, 3, 6, 8, 11, 14, 17, 20, 23, 26, 29, 31, 34, 36, 39, 42, 45, 48, 51, 53, 56, 59, 63, 66, 70, 73, 76, 79, 82, 85, 89, 92, 95, 98, 102, 105, 108, 111, 115, 118], "structure_before_relaxing_A": {"symbols": ["O", "O", "O", "O", "O", "O", "O", "O", "O", "O", "O", "O", "O", "O", "O", "O", "O", "O", "O", "O", "O", "O", "O", "O", "O", "O", "O", "O", "O", "O", "O", "O", "O", "Hf", "Hf", "Hf", "Hf", "Hf", "Hf", "Hf", "Hf", "Hf", "Hf", "Hf", "Ca", "Ca", "Ca", "Ca", "Ca", "Ca", "Ca", "Ca", "Ca", "Ca", "Ca", "O", "O", "O", "O", "O", "O", "O", "O", "O", "O", "O", "O", "O", "O", "O", "O", "O", "O", "O", "O", "O", "O", "O", "O", "O", "O", "O", "O", "O", "O", "O", "O", "O", "O", "O", "O", "O", "O", "O", "Sc", "Sc", "Sc", "Sc", "Sc", "Sc", "Sc", "Sc", "Sc", "Sc", "Sc", "Sc", "Sc", "La", "La", "La", "La", "La", "La", "La", "La", "La", "La", "La", "La", "La"], "cell": [[5.641, 0.0, 0.0], [0.0, 5.641, 0.0], [0.0, 0.0, 48.608374]], "positions": [[1.128593, 1.690148, 48.175515], [1.128593, 1.690148, 7.54097], [1.128593, 1.690148, 15.5148], [3.949093, 1.130352, 8.40669], [3.949093, 1.130352, 16.38052], [1.691907, 4.510648, 48.175515], [1.691907, 4.510648, 7.54097], [1.691907, 4.510648, 15.5148], [4.512407, 3.950852, 8.40669], [4.512407, 3.950852, 16.38052], [0.578822, 0.209228, 1.993457], [0.578822, 0.209228, 9.967287], [0.578822, 0.209228, 17.941117], [2.241678, 3.029728, 1.993457], [2.241678, 3.029728, 9.967287], [2.241678, 3.029728, 17.941117], [1.128593, 1.690148, 4.419775], [1.128593, 1.690148, 12.393605], [1.128593, 1.690148, 20.367435], [3.949093, 1.130352, 3.554055], [3.949093, 1.130352, 11.527885], [3.949093, 1.130352, 19.501715], [1.691907, 4.510648, 4.419775], [1.691907, 4.510648, 12.393605], [1.691907, 4.510648, 20.367435], [4.512407, 3.950852, 3.554055], [4.512407, 3.950852, 11.527885], [4.512407, 3.950852, 19.501715], [5.062178, 5.431772, 5.980372], [5.062178, 5.431772, 13.954202], [3.399322, 2.611272, 5.980372], [3.399322, 2.611272, 13.954202], [3.399322, 2.611272, 21.928032], [0.0, 0.0, 0.0], [0.0, 0.0, 7.97383], [0.0, 0.0, 15.94766], [2.8205, 2.8205, 7.97383], [2.8205, 2.8205, 15.94766], [0.0, 0.0, 3.986915], [0.0, 0.0, 11.960745], [0.0, 0.0, 19.934575], [2.8205, 2.8205, 3.986915], [2.8205, 2.8205, 11.960745], [2.8205, 2.8205, 19.934575], [2.877977, 5.387498, 1.993457], [2.877977, 5.387498, 9.967287], [2.877977, 5.387498, 17.941117], [5.583523, 2.566998, 1.993457], [5.583523, 2.566998, 9.967287], [5.583523, 2.566998, 17.941117], [2.763023, 0.253502, 5.980372], [2.763023, 0.253502, 13.954202], [0.057477, 3.074002, 5.980372], [0.057477, 3.074002, 13.954202], [0.057477, 3.074002, 21.928032], [1.154435, 1.669953, 23.554502], [1.154435, 1.669953, 31.763838], [1.154435, 1.669953, 39.973174], [3.974935, 1.150547, 24.40623], [3.974935, 1.150547, 32.615566], [3.974935, 1.150547, 40.824902], [3.974935, 1.150547, 0.425864], [1.666065, 4.490453, 23.554502], [1.666065, 4.490453, 31.763838], [1.666065, 4.490453, 39.973174], [4.486565, 3.971047, 24.40623], [4.486565, 3.971047, 32.615566], [4.486565, 3.971047, 40.824902], [4.486565, 3.971047, 0.425864], [0.533924, 0.15113, 26.0327], [0.533924, 0.15113, 34.242036], [0.533924, 0.15113, 42.451373], [2.286576, 2.97163, 26.0327], [2.286576, 2.97163, 34.242036], [2.286576, 2.97163, 42.451373], [1.154435, 1.669953, 28.510898], [1.154435, 1.669953, 36.720234], [1.154435, 1.669953, 44.92957], [3.974935, 1.150547, 27.659171], [3.974935, 1.150547, 35.868506], [3.974935, 1.150547, 44.077842], [1.666065, 4.490453, 28.510898], [1.666065, 4.490453, 36.720234], [1.666065, 4.490453, 44.92957], [4.486565, 3.971047, 27.659171], [4.486565, 3.971047, 35.868506], [4.486565, 3.971047, 44.077842], [5.107076, 5.48987, 21.928032], [5.107076, 5.48987, 30.137368], [5.107076, 5.48987, 38.346704], [5.107076, 5.48987, 46.55604], [3.354424, 2.66937, 30.137368], [3.354424, 2.66937, 38.346704], [3.354424, 2.66937, 46.55604], [0.0, 0.0, 23.980367], [0.0, 0.0, 32.189703], [0.0, 0.0, 40.399038], [2.8205, 2.8205, 23.980367], [2.8205, 2.8205, 32.189703], [2.8205, 2.8205, 40.399038], [2.8205, 2.8205, 0.0], [0.0, 0.0, 28.085034], [0.0, 0.0, 36.29437], [0.0, 0.0, 44.503707], [2.8205, 2.8205, 28.085034], [2.8205, 2.8205, 36.29437], [2.8205, 2.8205, 44.503707], [2.880432, 5.424622, 26.0327], [2.880432, 5.424622, 34.242036], [2.880432, 5.424622, 42.451373], [5.581068, 2.604122, 26.0327], [5.581068, 2.604122, 34.242036], [5.581068, 2.604122, 42.451373], [2.760568, 0.216378, 21.928032], [2.760568, 0.216378, 30.137368], [2.760568, 0.216378, 38.346704], [2.760568, 0.216378, 46.55604], [0.059932, 3.036878, 30.137368], [0.059932, 3.036878, 38.346704], [0.059932, 3.036878, 46.55604]]}, "structure_after_relaxing_A": {"symbols": ["O", "O", "O", "O", "O", "O", "O", "O", "O", "O", "O", "O", "O", "O", "O", "O", "O", "O", "O", "O", "O", "O", "O", "O", "O", "O", "O", "O", "O", "O", "O", "O", "O", "Hf", "Hf", "Hf", "Hf", "Hf", "Hf", "Hf", "Hf", "Hf", "Hf", "Hf", "Ca", "Ca", "Ca", "Ca", "Ca", "Ca", "Ca", "Ca", "Ca", "Ca", "Ca", "O", "O", "O", "O", "O", "O", "O", "O", "O", "O", "O", "O", "O", "O", "O", "O", "O", "O", "O", "O", "O", "O", "O", "O", "O", "O", "O", "O", "O", "O", "O", "O", "O", "O", "O", "O", "O", "O", "O", "Sc", "Sc", "Sc", "Sc", "Sc", "Sc", "Sc", "Sc", "Sc", "Sc", "Sc", "Sc", "Sc", "La", "La", "La", "La", "La", "La", "La", "La", "La", "La", "La", "La", "La"], "cell": [[5.641, 0.0, 0.0], [0.0, 5.641, 0.0], [0.0, 0.0, 48.608374]], "positions": [[1.164841, 1.614921, 48.122459], [1.128593, 1.690148, 7.54097], [1.127994, 1.693079, 15.510021], [3.949093, 1.130352, 8.40669], [3.952647, 1.134777, 16.386888], [1.641963, 4.455178, 48.125051], [1.691907, 4.510648, 7.54097], [1.694461, 4.514882, 15.52186], [4.512407, 3.950852, 8.40669], [4.511758, 3.954439, 16.374892], [0.589292, 0.217173, 1.998708], [0.578822, 0.209228, 9.967287], [0.582725, 0.226074, 17.938901], [2.23098, 3.047674, 2.011645], [2.241678, 3.029728, 9.967287], [2.233976, 3.020744, 17.937082], [1.127445, 1.689985, 4.428018], [1.128593, 1.690148, 12.393605], [1.138664, 1.684286, 20.409186], [3.953175, 1.134575, 3.541384], [3.949093, 1.130352, 11.527885], [3.939226, 1.120888, 19.52827], [1.685063, 4.51271, 4.432921], [1.691907, 4.510648, 12.393605], [1.703915, 4.522847, 20.330655], [4.51103, 3.960753, 3.547109], [4.512407, 3.950852, 11.527885], [4.491422, 3.972668, 19.455522], [5.056074, 5.434502, 5.982875], [5.062178, 5.431772, 13.954202], [3.400774, 2.61097, 5.982701], [3.399322, 2.611272, 13.954202], [3.391833, 2.682172, 21.922529], [-0.007046, -0.023986, 0.051798], [0.0, 0.0, 7.97383], [0.000822, 0.003307, 15.944828], [2.8205, 2.8205, 7.97383], [2.820461, 2.819932, 15.945733], [-0.002687, 0.004578, 4.001364], [0.0, 0.0, 11.960745], [-0.004991, -0.005962, 19.927715], [2.813717, 2.823192, 3.973356], [2.8205, 2.8205, 11.960745], [2.828501, 2.822604, 19.934435], [2.883155, 5.371166, 1.988251], [2.877977, 5.387498, 9.967287], [2.878491, 5.379643, 17.935131], [5.589403, 2.581054, 2.000878], [5.583523, 2.566998, 9.967287], [5.585605, 2.574061, 17.925816], [2.758302, 0.259517, 5.981656], [2.763023, 0.253502, 13.954202], [0.055936, 3.07447, 5.982376], [0.057477, 3.074002, 13.954202], [0.061438, 3.051566, 22.090288], [1.160133, 1.658242, 23.563479], [1.154435, 1.669953, 31.763838], [1.153056, 1.67069, 39.977002], [3.95155, 1.121344, 24.371921], [3.974935, 1.150547, 32.615566], [3.974966, 1.14779, 40.8253], [3.936937, 1.06631, 0.361112], [1.682036, 4.497787, 23.619622], [1.666065, 4.490453, 31.763838], [1.668115, 4.490862, 39.975175], [4.481428, 3.969415, 24.429576], [4.486565, 3.971047, 32.615566], [4.489005, 3.968527, 40.825707], [4.556521, 3.903993, 0.37003], [0.523739, 0.151689, 26.039172], [0.533924, 0.15113, 34.242036], [0.531826, 0.145223, 42.448708], [2.294399, 2.955841, 26.040755], [2.286576, 2.97163, 34.242036], [2.291535, 2.968781, 42.448674], [1.158593, 1.664552, 28.51879], [1.154435, 1.669953, 36.720234], [1.158321, 1.658199, 44.910682], [3.974626, 1.143383, 27.667208], [3.974935, 1.150547, 35.868506], [3.977729, 1.141389, 44.083323], [1.67073, 4.488183, 28.507555], [1.666065, 4.490453, 36.720234], [1.665183, 4.48403, 44.913157], [4.493734, 3.962346, 27.666921], [4.486565, 3.971047, 35.868506], [4.492709, 3.963383, 44.086942], [5.124056, 5.417718, 21.923275], [5.108169, 5.487543, 30.140514], [5.107076, 5.48987, 38.346704], [5.128054, 5.499916, 46.573689], [3.35611, 2.66791, 30.141537], [3.354424, 2.66937, 38.346704], [3.349761, 2.663923, 46.551581], [0.007754, -0.007396, 23.991673], [0.0, 0.0, 32.189703], [-0.000589, -0.001558, 40.395315], [2.814114, 2.820451, 23.987935], [2.8205, 2.8205, 32.189703], [2.822356, 2.819145, 40.397866], [2.826709, 2.799943, 0.047695], [-0.000168, -0.002206, 28.088656], [0.0, 0.0, 36.29437], [0.007307, -0.008612, 44.490136], [2.8253, 2.814135, 28.089489], [2.8205, 2.8205, 36.29437], [2.822318, 2.816965, 44.505988], [2.878044, 5.413694, 26.04252], [2.880432, 5.424622, 34.242036], [2.88059, 5.421022, 42.45021], [5.588104, 2.603164, 26.026869], [5.581068, 2.604122, 34.242036], [5.586529, 2.600923, 42.448699], [2.769004, 0.227696, 22.069446], [2.761164, 0.21513, 30.136596], [2.760568, 0.216378, 38.346704], [2.7626, 0.220224, 46.542593], [0.060639, 3.03599, 30.1352], [0.059932, 3.036878, 38.346704], [0.050742, 3.014237, 46.537746]]}}, "run_times": ["r²SCAN relaxation of a strained layer in the DFT code, 4 runs (20 atoms): 33 to 115 s each on 16 vCPUs (AMD EPYC, Intel Xeon).", "r²SCAN bands and permittivity of a strained layer in the DFT code, 2 runs (20 atoms): 68 to 125 s each on 16 vCPUs (AMD EPYC, Intel Xeon).", "r²SCAN, HSE06, dielectric-dependent hybrid and spin–orbit levels of a strained layer in the DFT code, 2 runs (20 atoms): 170 to 175 s each on 16 vCPUs (AMD EPYC).", "r²SCAN relaxation of the superlattice (120 atoms): 217 s on 16 vCPUs (AMD EPYC)."]}